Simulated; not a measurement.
{"formula": "CsFeP2S7", "space_group": "C2", "property": "magnetic ground state among collinear orders", "method": {"name": "r²SCAN+rVV10", "program": "dft", "known_error": "On insulators without a U in our tests, it told rightly whether a magnet has a net moment or is an antiferromagnet in 124 of 135, missed measured ordered moments by 0.4 μB on average, and gave an order to 9 of 22 that really have none. Its competing phases and elements may have used any of our builds. Put on one zero, their energies agreed within 0.13 meV per atom in nine of ten, but about one magnetic run in fifty ended in another state."}, "notes": ["The moments are spins alone, and a site's is that within a sphere whose radius is about 0.4 of its atom's shortest bond.", "A label such as S2 counts that element's sites, in the structure's order.", "Without a U, the gap in r²SCAN+rVV10 of a compound with moments on an open d shell can be several times too narrow."], "caution": "Some of these results are doubtful; see the notes after them.", "values": {"magnetic_order": "antiferromagnetic", "kind_of_order_is_decided_in_this_method": true, "net_moment_μB_per_formula_unit": 0.0, "site_moments_μB": {"Fe": [3.78, -3.78], "S2": [0.06, -0.06], "S3": [0.08, -0.08], "S4": [0.08, -0.08]}, "list_of_orders": [{"order": "the ground state's order (spins opposed in all of the Fe–Fe pairs at 6.45 Å and none at 6.69 Å)", "energy_meV_per_magnetic_atom": -30}, {"order": "spins opposed in all of the Fe–Fe pairs at 6.45 Å and all at 6.69 Å", "energy_meV_per_magnetic_atom": -30}, {"order": "spins opposed in half of the Fe–Fe pairs at 6.45 Å and none at 6.69 Å", "energy_meV_per_magnetic_atom": -17.3}, {"order": "spins opposed in none of the Fe–Fe pairs at 6.45 Å and all at 6.69 Å", "energy_meV_per_magnetic_atom": -1.8}, {"order": "parallel spins", "energy_meV_per_magnetic_atom": 0}]}, "structure": {"cell": {"a": 8.627, "b": 9.58, "c": 6.686, "beta": 97.99}, "sites": [["Cs", "2a", 0, 0, 0], ["Fe", "2b", 0, 0.5963, 0.5], ["P", "4c", 0.1974, 0.2447, 0.5784], ["S", "2b", 0, 0.1092, 0.5], ["S", "4c", 0.1325, 0.4143, 0.7237], ["S", "4c", 0.1587, 0.6244, 0.2273], ["S", "4c", 0.1934, 0.7687, 0.6669]], "relaxed_in": "r²SCAN+rVV10", "starting_structure": "a calculated one from the Alexandria database"}, "ground_state": {"method": "r²SCAN+rVV10", "program": "dft", "energy_above_hull_meV_per_atom": 6}, "notes_on_the_results": {"notes": ["By their coarse meshes of k-points, the list's energies can be several meV off.", "Spins are opposed in all of the Fe–Fe pairs at 6.45 Å and in none at 6.69 Å. The spins form alternating (010) layers, 4.8 Å apart. With its spins parallel, the net moment is 5.00 μB per formula unit, which counts the spin outside the spheres too.", "This is the lowest state found from 21 collinear starts. The list's distances and energies, per Fe, are from rougher runs with fewer k-points, on one structure close to the final one. With the two compared states relaxed and with the full k-points, this state lies 29 meV per Fe below parallel spins."]}}